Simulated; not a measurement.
{"formula": "ZnGaON", "space_group": "Pca2_1", "property": "point defect", "of": {"defect": "Ga on Zn's site"}, "method": {"name": "r²SCAN supercell at one k-point, searched from several starting structures in PBEsol, corrected for its size, and set against HSE06's band edges", "program": "VASP 6.6.1, with our DFT code for the band edges and the permittivity, and pydefect 0.10.1 for the correction"}, "notes": ["Charges from +1 to −1 were calculated, in a supercell of 64 atoms whose images lie 10.0 Å apart. There, at one mean-value k-point, away from Γ, VASP relaxed eleven defect structures with PBEsol, and then, with r²SCAN, the best at each charge that the defect held. A relaxation stops, often at its first step in the second functional, once it is predicted to gain under 4 meV more in the first or 8 meV in the second, and that gain is counted. One that runs out of steps may have up to 50 meV left. The size correction (after Kumagai and Oba) uses a static permittivity of 9.0 to 10.6 by axis.", "The remaining notes are on the crystal's structure and ground state.", "The gap of an oxide of Zn, Cd, In or tetravalent Sn in r²SCAN is often half the real one."], "caution": "Some of these results are doubtful; see the notes after them.", "structure": {"cell": {"a": 5.561, "b": 6.41, "c": 5.206}, "sites": [["Zn", "4a", 0.0792, 0.1336, 0], ["Ga", "4a", 0.0876, 0.6168, 0.0008], ["O", "4a", 0.0735, 0.1325, 0.3904], ["N", "4a", 0.0905, 0.6184, 0.3694]], "relaxed_in": "r²SCAN", "starting_structure": "a calculated one from the Open Quantum Materials Database"}, "values": {"host_band_gap_eV": 2.68, "stable_charges": [1, 0], "transition_levels": [{"charges": "+1/0", "above_valence_band_eV": 2.65, "below_conduction_band_eV": 0.03, "kind": "shallow donor"}], "formation_energy_with_fermi_level_at_valence_band_top_eV": {"+1": -1.91, "0": 0.74}, "formation_energy_with_fermi_level_in_mid_gap_eV": -0.57, "growth_for_these_energies": {"chemical_potentials_from_elements_at_0_K_eV": {"Ga": -0.5, "Zn": 0.0}, "in_equilibrium_with": ["elemental Zn", "solid GaN from the Materials Project", "solid ZnO from the Materials Project", "solid ZnGa₂O₄ from the Materials Project"]}}, "ground_state": {"method": "r²SCAN", "program": "our DFT code", "energy_above_hull_meV_per_atom": 10, "magnetic_order": "none"}, "notes_on_the_results": {"notes": ["Aligned by the mean electrostatic potential, HSE06's valence-band top lies 0.64 eV below r²SCAN's, and its conduction-band bottom 0.32 eV above r²SCAN's, whose gap is 1.72 eV with the supercell's settings. Unless it is said below, a deep level stays put while those edges move, so its depth changes by that edge's shift.", "The level (+1/0) is shallow: no deeper state of its electron was found by a search that began in PBEsol, and a hydrogen-like model with a calculated band mass of 0.2 free-electron masses binds it by roughly 0.029 eV.", "At a charge of +1, it has 3 O at 1.89 to 1.92 Å and 1 N at 1.90 Å, where Zn had 1 N at 1.97 Å and 3 O at 1.99 to 2.03 Å.", "By these energies the crystal can't form from N₂ and O₂ at 1000 K and 1 bar (−1.03 eV for N and −1.10 eV for O), so the growth that needs the least of those gases is taken, whether or not it is the best.", "At a charge of −1 the extra electrons spread widely from each of the search's usual starting structures that settled in PBEsol, whose conduction band lies too low. So four distorted starting structures were relaxed again at a k-point where that band lies 0.93 eV higher. The lowest structure that kept those electrons localised was relaxed in r²SCAN at the usual k-point, and kept them there too.", "With the Fermi level at the valence-band top, the formation energy is 5.28 eV at a charge of −1. By these runs that charge is never stable, and in a larger cell the defect may not keep it.", "With the Fermi level less than 1.91 eV above the valence-band top its energy is below zero, so it would form until it had pushed the Fermi level back.", "Only the nearest neighbours are listed, so longer bonds may be left out. HSE06 often makes so wide a gap too narrow, by a few tenths of an eV or, in the widest, by over 2 eV, so levels may lie further from one edge or both than is given, and one just inside the true gap may be missed. The edges' error also passes into the formation energies of charged states, and of those with a shallow or localised carrier.", "The remaining notes are on the crystal's structure and ground state.", "The crystal lies 10 meV per atom above another structure of this formula, one from our own calculations in space group P3m1."], "on_the_method": {"known_error": "This sort of defect wasn't checked systematically, but donors' levels deeper than 0.1 eV were 0.4 eV from measured ones on average, and anion vacancies' 0.6 eV; formation energies were 0.5 eV off for Schottky and Frenkel pairs, nearly all in halides, and a like calculation of neutral oxygen vacancies was 0.8 eV off."}}, "run_times": {"this_property": ["Our DFT code, r²SCAN single point (16 atoms, 48 k-points): 11 s on 4 vCPUs (AMD EPYC).", "Our DFT code, HSE06 single point (16 atoms, 54 k-points): 50 s on 16 vCPUs (AMD EPYC).", "Our DFT code, r²SCAN single point with band energies (16 atoms, 108 k-points, bands at 4 k-points): 19 s on 4 vCPUs (AMD EPYC).", "Our DFT code, r²SCAN DFPT Γ-point phonons, permittivity and Born charges with their ground state (16 atoms, 96 k-points, further k-points of its own for the field's response): 70 s on 16 vCPUs (AMD EPYC).", "pydefect, finite-size charge corrections, 11 runs: 2 to 3 s each on 4 vCPUs (AMD EPYC), summing to 29 s.", "Its runs, timed or not, include those on the perfect crystal, and any on an element, but not those behind its hull of competing phases."]}}